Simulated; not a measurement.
{"formula": "Ho(OH)3", "space_group": "P6_3/m", "property": "orbital make-up of the electronic states", "method": {"name": "r²SCAN, with Löwdin's projections of the states", "program": "our DFT code", "known_error": "In our tests on 61 crystals, our DFT code and VASP agreed within 0.05 eV on a centre and 1 point on a share nine times in ten, but another choice of orbitals often changes a share by 10 to 60% of itself, and typically moves a centre by 0.1 eV, or by 0.3 for an early metal's d and 0.7 for a metal's p."}, "notes": ["Our DFT code projects the states on free atoms' orbitals, made orthogonal by Löwdin's method, and our own script averages over energy, so counts and shares are approximate.", "A shell's centre is the mean energy of the middle 80% of its filled states, over all its element's atoms, and its marks are the means around their 10% and 90% points. Its count includes its share of the bonds, so a formally empty shell has one too.", "What a shell has below the lowest energy that is counted, as in the 2s bands of N, O and F, is left out, so its count can be short.", "Energies are from the valence-band top, and states are counted down to −12 eV. A shell may have gaps between its marks, so its centre is a mean and needn't be a level. Weight in a distant band can pull a mark far out, and the centre too.", "The shares of the highest filled and the lowest empty state are means over any states that are degenerate with them. Those within 0.3 eV can differ, since a flatter band nearby can outweigh that state.", "The d shell of Ho is wide enough to take in part of the neighbours' states, so its weight in the filled states can be too high.", "The remaining notes are on the crystal's structure and ground state.", "Ho is calculated as trivalent, with its 4f electrons held in the core, so their moment and levels are left out. Its PAW file is pslibrary's, regenerated with an added f projector that was set by agreement with VASP.", "The gap in r²SCAN is usually too narrow, but the 4f levels that are left out, above all Pr's and Tb's, can really lie inside a wide gap, and make the real one narrower still."], "caution": "Some of these results are doubtful; see the notes after them.", "structure": {"cell": {"a": 6.231, "c": 3.501}, "sites": [["Ho", "2c", "1/3", "2/3", 0.25], ["O", "6h", 0.396, 0.0842, 0.25], ["H", "6h", 0.2764, 0.1389, 0.25]], "relaxed_in": "r²SCAN", "starting_structure": "a measured one from the Crystallography Open Database"}, "values": {"filled_shells": {"Ho 5d": {"electrons_per_atom": 1.2, "centre_eV": -2.96, "lower_mark_eV": -6.0, "upper_mark_eV": -1.2}, "O 2p": {"electrons_per_atom": 5.0, "centre_eV": -2.6, "lower_mark_eV": -5.8, "upper_mark_eV": -0.8}, "H 1s": {"electrons_per_atom": 0.3, "centre_eV": -5.41, "lower_mark_eV": -6.1, "upper_mark_eV": -3.8}}, "shares_within_0.3_eV_of_the_valence_band_top_percent": {"O 2p": 98, "the rest": 2}, "shares_within_0.3_eV_of_the_conduction_band_bottom_percent": {"H 1s": 42, "O 2p": 14, "the rest": 44}, "shares_of_the_highest_filled_state_percent": {"O 2p": 99, "the rest": 1}, "shares_of_the_lowest_empty_state_percent": {"H 1s": 41, "O 2p": 11, "the rest": 48}}, "ground_state": {"method": "r²SCAN", "program": "our DFT code", "energy_above_hull_meV_per_atom": 0, "magnetic_order_without_4f_moments": "none"}, "notes_on_the_results": {"notes": ["The rest of the states lies in shells that aren't named, such as most elements' outer s, or in no orbital, as between the atoms. At the conduction-band bottom it is so large that the named shells are a poor description. Most metals' empty p shells aren't projected on, so their neighbours' counts and shares take in part of that weight.", "The remaining notes are on the crystal's structure and ground state.", "Learned potentials relaxed some other structures of this formula and put them higher, and DFT didn't calculate them, so one may still be lower."]}, "run_times": {"this_property": ["Our DFT code, r²SCAN single point with density of states (14 atoms, 175 k-points, 1,936-point k-mesh for the density of states): 7 s on 16 vCPUs (AMD EPYC)."]}}